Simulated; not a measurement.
{"series": "Crystals of Zn with 2 ligands bound by 2 S", "what_changes": "the ligands, or the crystal's form", "about": "These values are gathered from the members' own records, and the series may have further members that aren't given here. A pair of members is compared in the methods that have both. The methods disagree on it if two put it in opposite orders, each by more than any stated margin, and it's otherwise too close to tell if one is within that margin. Signs are counted likewise. A percentage is null where the mean size is within the margin. Agreement between methods doesn't show that they're right.", "quantities": [{"quantity": "the static energy of sublimation, in kJ/mol", "methods_and_checks": ["Plane-wave PAW DFT in VASP 6.6.1, at 520 eV, without spin–orbit coupling. rev-vdW-DF2 relaxed the crystal, with its cell and in its starting symmetry unless a mode at Γ proved clearly unstable, and the free molecule. r²SCAN-D4, r²SCAN+rVV10 and, in all but the dearest crystals, PBE0-D4 are single points on those structures. The compound is taken to stay this crystal and to evaporate whole: melting, other crystal forms, the loss of a ligand and decomposition weren't calculated, so a value doesn't show that it can be sublimed. In a check against measurements, rev-vdW-DF2 met our marks for enthalpies and temperatures, but missed our mark for changes between like compounds. They're mostly halides, carbonyls, cyclopentadienyls and β-diketonates, with no amide or alkoxide. Some vibrations, single points and gases' shapes were redone after its first scores. On 69 measured crystals the enthalpy's mean error was 13% in rev-vdW-DF2, 13% in r²SCAN-D4, 19% in r²SCAN+rVV10 and 11% in PBE0-D4, with biases of +8%, +3%, +17% and +3%. Part of that is the measurements', as two of one compound differ by 13% on average, in the 39 that have several. In rev-vdW-DF2 the change between 92 like pairs was off by 14 kJ/mol (81% of its mean size), with the right sign in 40 of the 53 changes of 10 kJ/mol or more. On 29, the kelvins at which a measured pressure is reached were off by 8%, 12%, 8% and 12%, in that order of methods, and the pressures by a mean 1.0, 1.6, 1.0 and 1.7 powers of ten. For the 16 metal-organics, hypothetical packings included, log10 of the calculated pressure over the measured one averaged +1.2, +1.9, +0.1 and +2.4, and 9 M(acac)3's entropies of sublimation were 12 to 20% too high, which r²SCAN+rVV10's high enthalpies offset. Hypothetical packings were off by 24% in 25 enthalpies and 15% in 6 temperatures, in rev-vdW-DF2. The worst temperature, ZrBr4's, was off by -44%."], "members": [{"member": "Zn(C8H16NS2)2 (C8H16NS2 is CCCN(C(=S)[S-])C(C)CC) in P2_1/c, COD 2224990", "note": "Free Zn(C8H16NS2)2 has 2 modes under 15 cm⁻¹ in size. Unless it's only a group's turning, such a mode swings too far in the harmonic model, and each may overstate the pressure two to four times.", "rev-vdW-DF2": 178.1, "r²SCAN-D4": 156.6, "r²SCAN+rVV10": 178.2, "PBE0-D4": 155.7}, {"member": "Zn(C10H20N3S2)2 (C10H20N3S2 is CCN(CC)C(=S)N=C([S-])N(CC)CC) in P2_1/c, COD 4000726", "rev-vdW-DF2": 203.8, "r²SCAN-D4": 182.1, "r²SCAN+rVV10": 208.1, "PBE0-D4": 176.9}, {"member": "Zn(C11H22N2PS2)2 (C11H22N2PS2 is CC(C)P([S-])(=NC(=S)N1CCCC1)C(C)C) in P2_1/c, COD 7054286", "rev-vdW-DF2": 211.1, "r²SCAN-D4": 186.4, "r²SCAN+rVV10": 211.1, "PBE0-D4": 183.6}], "agreement": {"margin": 2.0, "all methods": {"on_each_member's_sign": {"agree": 3, "disagree": 0}, "on_each_pair's_order": {"agree": 3, "disagree": 0}}, "r²SCAN-D4 against rev-vdW-DF2": {"on_each_member's_sign": {"agree": 3, "disagree": 0}, "on_each_pair's_order": {"agree": 3, "disagree": 0}, "mean_difference": -22.6, "mean_absolute_difference_as_percent_of_the_mean_size": 11.5, "mean_absolute_difference_in_changes_between_members_as_percent_of_their_mean_size": 9.7}, "r²SCAN+rVV10 against rev-vdW-DF2": {"on_each_member's_sign": {"agree": 3, "disagree": 0}, "on_each_pair's_order": {"agree": 3, "disagree": 0}, "mean_difference": 1.47, "mean_absolute_difference_as_percent_of_the_mean_size": 0.7, "mean_absolute_difference_in_changes_between_members_as_percent_of_their_mean_size": 13.0}, "PBE0-D4 against rev-vdW-DF2": {"on_each_member's_sign": {"agree": 3, "disagree": 0}, "on_each_pair's_order": {"agree": 3, "disagree": 0}, "mean_difference": -25.6, "mean_absolute_difference_as_percent_of_the_mean_size": 13.0, "mean_absolute_difference_in_changes_between_members_as_percent_of_their_mean_size": 15.5}}}]}